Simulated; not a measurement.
{"formula": "Ba3Au8", "space_group": "Immm", "property": "electric field gradients and quadrupole couplings", "method": {"name": "r²SCAN", "program": "dft", "known_error": "These runs use's own PAW data, which differ from the ground state's."}, "notes": ["The gradients are for atoms at rest. Vzz is the tensor's principal value of largest size. A coupling is the size of eQVzz/h, for the isotope's tabulated quadrupole moment Q (Stone, IAEA, INDC(NDS)-0833, 2021). A site's number counts its element's sites in the structure's order.", "Spin–orbit coupling is left out, which can move the gradients at and beside Au. In our tests it moved some heavy elements' by next to nothing, and Bi's in Bi₂Se₃ by over half."], "caution": "Some of these results are doubtful; see the notes after them.", "values": {"sites": {"Ba1": {"Vzz_1e21_V_per_m2": -4.48, "asymmetry": 0.08, "isotope": "137Ba", "quadrupole_coupling_size_MHz": 25.6, "highest_NQR_line_MHz": 12.8}, "Ba2": {"Vzz_1e21_V_per_m2": -1.87, "asymmetry": 0.81, "isotope": "137Ba", "quadrupole_coupling_size_MHz": 10.7, "highest_NQR_line_MHz": 5.9}, "Au1": {"Vzz_1e21_V_per_m2": 7.81, "asymmetry": 0.69, "Vzz_axis": "along c", "isotope": "197Au", "quadrupole_coupling_size_MHz": 103, "highest_NQR_line_MHz": 55.6}, "Au2": {"Vzz_1e21_V_per_m2": 27.9, "asymmetry": 0.2, "Vzz_axis": "along a", "isotope": "197Au", "quadrupole_coupling_size_MHz": 368, "highest_NQR_line_MHz": 185}, "Au3": {"Vzz_1e21_V_per_m2": 33.8, "asymmetry": 0.6, "Vzz_axis": "along a", "isotope": "197Au", "quadrupole_coupling_size_MHz": 447, "highest_NQR_line_MHz": 236}, "Au4": {"Vzz_1e21_V_per_m2": -17.8, "asymmetry": 0.75, "Vzz_axis": "along c (towards a neighbouring Au)", "isotope": "197Au", "quadrupole_coupling_size_MHz": 236, "highest_NQR_line_MHz": 128}}}, "structure": {"cell": {"a": 4.359, "b": 4.727, "c": 28.581}, "sites": [["Ba", "2a", 0, 0, 0], ["Ba", "4j", 0.5, 0, 0.3495], ["Au", "4i", 0, 0, 0.2544], ["Au", "4i", 0, 0, 0.4515], ["Au", "4j", 0.5, 0, 0.098], ["Au", "4j", 0.5, 0, 0.1929]], "relaxed_in": "r²SCAN", "starting_structure": "a calculated one from the Alexandria database"}, "ground_state": {"method": "r²SCAN", "program": "dft", "energy_above_hull_meV_per_atom": 24, "magnetic_order": "none"}, "notes_on_the_results": {"notes": ["By Löwdin's projections in the DFT code, Au2's d orbitals hold 9.76 electrons, and dxy + dx²−y² − (dxz + dyz)/2 − dz² is −0.01, with z along the axis of Vzz; Au3's d orbitals hold 9.75 electrons, and dxy + dx²−y² − (dxz + dyz)/2 − dz² is −0.01, with z along the axis of Vzz; Au4's d orbitals hold 9.74 electrons, and dxy + dx²−y² − (dxz + dyz)/2 − dz² is 0.00, with z along the axis of Vzz. These counts move charge from anions to cations, so they compare only between sites with like neighbours, and to about 0.03 electron. A positive imbalance makes Vzz more positive, but uneven p orbitals, which aren't counted, often outweigh it.", "The gradient at Au1, Au2, Au3 and Au4 is less sure than the known error says. Those of linear gold(I) were 11 to 38% too small, and those of square-planar gold(III) up to 1.9 mm/s off, most of all where the measured one is near zero.", "At Ba1 and Ba2, a coarser mesh of k-points may change the gradient by up to a quarter, or by 0.04 × 10²¹ V/m² where it is small.", "Where the asymmetry is near 1, Vzz's sign and axis say little."]}, "run_times": {"this_property": ["r²SCAN single point with electric field gradients (11 atoms, 675 k-points): 1.9 min on 4 vCPUs (Intel Xeon).", "r²SCAN single point with electric field gradients on a coarser k-mesh as a check (11 atoms, 288 k-points): 47 s on 4 vCPUs (Intel Xeon).", "r²SCAN single point (11 atoms, 288 k-points): 46 s on 4 vCPUs (AMD EPYC).", "Together these used 14 vCPU-minutes."]}}